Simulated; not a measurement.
{"property": "binding energies and charge levels of a defect pair", "host": "wurtzite ZnO", "formula": "ZnO", "space_group": "P6_3mc", "defect": "In on a site of Zn next to In on a site of Zn", "symbol": "In_Zn–In_Zn", "method": "The defects' values and the gaps are calculated by DFT, and not measured. The main ones are the hybrid HSE06's, with PBE0's and r²SCAN's beside them where those were obtained. The program is the DFT code, a plane-wave PAW code, at 420 eV, with one mean-value k-point in each supercell. In every functional the cell is held at r²SCAN's lattice, and the host's sites and the distances between them are r²SCAN's. At each charge r²SCAN relaxed many starts in the small cell (sites, bonds made or broken, spins and random moves), and the best of those in the main cell. HSE06 then relaxed the best few at the charges that might be stable, with further starts where a carrier might settle on one atom. PBE0, whose gap is wider, relaxed HSE06's lowest states again. Charged cells have Kumagai and Oba's correction (Phys. Rev. B 89, 195205), by our own code, with the static permittivity. Band edges are the perfect crystal's in the same functional, a hybrid's from a coarse mesh plus r²SCAN's change to a fine one, and they aren't shifted to the measured gap. As a check of the size, r²SCAN's lowest structures were relaxed again in the large cell. There is no spin–orbit coupling, dispersion term or vibrational energy. Each run's spin is collinear and fixed. Open shells with no net spin were tried only on dangling bonds in a covalent crystal, or where some moments had turned over by themselves. Holes on separate anions were mostly tried only with parallel spins, so their net spin is undecided.", "known_error": "Against 60 measured levels of pairs, most of them in Si and none a deep one in an oxide, this method's HSE06 missed by 0.09 eV on average and by at most 0.42, so close levels or spins may be in the wrong order, and 14 of the 60 came out metastable or at or beyond a band's edge. Against 18 measured binding energies HSE06 missed by 0.21 eV on average and by at most 0.74, nearly always binding too strongly. Other functionals' values weren't checked against measurements. Levels in wide-gap oxides and nitrides are probably less sure, since they move with the share of exact exchange. The large cell moved about 95% of r²SCAN's levels and bindings by 0.09 eV or less, though it tends to move a layered host's further. Searching 61 defects again, with three times the random moves, found a lower state in HSE06 for 5 of them, by 0.2 to 0.5 eV, and at 7 of 183 stable charges.", "definitions": "The two parts are nearest neighbours of their kinds of site, and an interstitial lies beside its partner or on an atom beside it. A binding energy is the separate parts' energy less the pair's, so it's positive where they attract. At a fixed charge the parts share it in the cheapest way that their counted states allow, which may leave a hole (h⁺) or an electron (e⁻) to the crystal. At a given Fermi level each has its own stable charge, and electrons come and go at that level. A neutral defect is the lowest of its neutral state and its charged ones with their carriers given to the crystal, at the band's edge or self-trapped. Each charge has the lowest sites, shape and spin that were found for it, so a level may join states on unlike sites. Levels are thermodynamic. Stable charges, structures and unlabelled values are HSE06's. A level at or just beyond an edge is of a localised state, and may lie inside the real gap, above all where HSE06's is too narrow. Another functional's values are for the same charges, from its own valence band, and may lie outside its own gap. They're left out where no such state was obtained in it, or its lowest isn't counted. A state isn't counted if a carrier has over 30% of its weight spread on the far half of the atoms, so shallow, hydrogen-like levels are missing, and such a donor or acceptor shows as charged across the gap. Nor is one in which the host breaks down at an extreme charge, by joining its anions with more holes than the parts bring or by further atoms leaving their sites, though most that have a milder charge's shape do count, as do most pairs with v_O at +2. Such states weren't searched in full. A state's energy is its cell's less the perfect cell's, with its electrons exchanged at the valence band's top and no reservoir for its atoms. Its nearest atoms are in Å from its middle. An atom's moment is the spin in its share of the cell, which can be a neighbour's dangling bond's. A small v is a vacancy.", "notes_with_values_in_HSE06_unless_they_name_another_method": ["Some of these results are doubtful; see the notes after them."], "band_gap_eV": {"HSE06": 2.53, "PBE0": 3.21, "r2SCAN": 1.24}, "binding_energies": {"at_fixed_charge": [{"reaction": "In_Zn(+1) + In_Zn(+1) → In_Zn–In_Zn(+2)", "binding_eV": {"HSE06": -0.5, "PBE0": -0.5, "r2SCAN": -0.47, "r2SCAN_in_the_large_cell": -0.48}}], "by_fermi_level_in_HSE06": [{"fermi_level": "the valence band's top", "reaction": "In_Zn(+1) + In_Zn(+1) → In_Zn–In_Zn(+2)", "binding_eV": {"HSE06": -0.5}}, {"fermi_level": "mid-gap", "reaction": "In_Zn(+1) + In_Zn(+1) → In_Zn–In_Zn(+2)", "binding_eV": {"HSE06": -0.5}}, {"fermi_level": "the conduction band's bottom", "reaction": "In_Zn(+1) + In_Zn(+1) → In_Zn–In_Zn(+2)", "binding_eV": {"HSE06": -0.5}}], "between_neutral_defects_in_HSE06": {"binding_eV": {"HSE06": -0.5}, "with_their_carriers_in_the_crystal": ["In_Zn–In_Zn(+2)", "In_Zn(+1)"]}, "further_apart_in_r2SCAN": {"charge": 2, "about": "Some pairings beyond nearest neighbours, on the nearest pair's kinds of site, each relaxed once at its spin, with no search. A negative energy means that it's bound more strongly.", "pairings": [{"sites_apart_Å": 4.56, "energy_above_the_nearest_pair_eV": {"r2SCAN": -0.14}}, {"sites_apart_Å": 4.56, "energy_above_the_nearest_pair_eV": {"r2SCAN": -0.13}}]}}, "stable_charges_in_HSE06": [2], "charge_transition_levels": [], "parts_alone": {"In_Zn": {"stable_charges_in_HSE06": [1], "charge_transition_levels": []}}, "states": [{"method": "HSE06", "charge": 2, "stable_for_fermi_levels_eV": [0.0, 2.53], "net_spin_μB": 0, "structure": "One In lies on a 4-fold site of Zn, with 4 O at 2.03 to 2.10 Å. One In lies on a 4-fold site of Zn, with 4 O at 2.04 to 2.07 Å. Those two atoms are 3.40 Å apart.", "energy_eV": {"HSE06": -4568.202}, "of_which_Kumagai_Oba_correction_eV": 1.052, "nearest_atoms": ["In 0.00 -0.98 -1.39", "In 0.00 0.98 1.39", "O 1.72 -1.93 -1.91", "O -1.72 -1.92 -1.91", "O 0.00 0.93 3.43", "O 1.68 1.91 0.71", "O -1.68 1.91 0.71", "O 0.00 1.02 -1.84", "O 0.00 -0.98 0.71"]}], "search": {"charges_tried": [-2, -1, 0, 1, 2], "r2SCAN_relaxations_in_the_small_cell": 234, "r2SCAN_relaxations_in_the_main_cell": 16, "HSE06_relaxations": 6}, "host_crystal": {"lattice": "relaxed in r²SCAN", "primitive_cell_Å": ["3.2351 0.0000 0.0000", "-1.6176 2.8017 0.0000", "0.0000 0.0000 5.2112"], "atoms_Å": ["Zn 0.0000 1.8678 5.2096", "Zn 1.6176 0.9339 2.6040", "O 0.0000 1.8678 1.9767", "O 1.6176 0.9339 4.5823"], "static_permittivity_in_r2SCAN_xx_yy_zz": [8.8, 8.8, 9.7], "supercells": {"small": {"atoms": 72, "nearest_image_Å": 10}, "main": {"atoms": 140, "nearest_image_Å": 12.4, "matrix": [[2, 4, -1], [1, -3, -1], [-4, -3, -1]], "k_point": [0.23, -0.23, 0.25]}, "large": {"atoms": 280, "nearest_image_Å": 16}}}, "notes_on_the_results": {"notes_with_values_in_HSE06_unless_they_name_another_method": ["In_Zn–In_Zn(+1) has a state whose carrier is too diffuse for this cell (32% of it is on the far half of the atoms), which isn't counted. As the cell gives it, it would be stable by up to 0.07 eV, so a level near that band may be missing."]}, "run_times": ["search of many r²SCAN relaxations, four at a time, in the small cell, 7 runs (72 atoms): 511 to 938 s each on 16 vCPUs (AMD EPYC).", "r²SCAN relaxation, in the main cell, 21 runs: 40 to 132 s each on 8 vCPUs (AMD EPYC, Intel Xeon).", "HSE06 band edges, in the primitive cell (4 atoms): 8 s on 32 vCPUs (AMD EPYC).", "r²SCAN band edges, in the primitive cell, 2 runs (4 atoms): 5 to 10 s each on 32 vCPUs (AMD EPYC).", "HSE06 relaxation, in the main cell, 7 runs: 5 to 9 s each on one H100.", "r²SCAN relaxation, in the large cell: 57 s on 32 vCPUs (AMD EPYC).", "r²SCAN relaxation, in the large cell, 2 runs: 5 to 7 s each on one H100.", "PBE0 relaxation, in the main cell, 3 runs: 5 to 8 s each on one H100.", "PBE0 band edges, in the primitive cell (4 atoms): 7 s on 32 vCPUs (AMD EPYC)."]}